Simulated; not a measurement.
{"formula": "Fr2PaF6", "space_group": "P-3m1", "property": "refractive index and optical absorption", "method": {"name": "r²SCAN by independent particles, moved to HSE06's gap, without excitons, local fields, phonons or spin–orbit coupling", "program": "dft", "known_error": "We have no test on magnets, and in our tests on 54 other crystals with direct gaps over 1.2 eV, it missed the refractive index measured below the gap by 3% on average."}, "notes": ["In a magnet one shift for all transitions is crude, and those within an ion's own shell, which colour many such crystals, are missing. With Pa, spin–orbit coupling could lower the edge by anything from almost nothing to about 1.2 eV, and no value from this spectrum is corrected for that. If p, d or f levels of Pa form a band edge, spin–orbit coupling mixes them, which can brighten a weak or forbidden transition, though not one that parity forbids, and can shrink the spread between polarisations. r²SCAN misplaces the f levels of Pa, so the transitions from or to them are unreliable.", "Spin–orbit coupling, which is left out, splits a partly filled f shell, and may change the gap and this spectrum markedly.", "The onsets share the error of HSE06's gap. We have no test on such magnets, and in our tests on four magnetic dioxides of actinides HSE06 missed the measured gap by 0.3 eV on average.", "The remaining notes are on the crystal's structure and ground state.", "Nearly all the compounds of Fr from which the hull is built are copies of like elements' compounds, so a missing competing phase is likelier than usual.", "Few compounds of Pa have been made, so a missing competing phase is likelier than usual.", "A partly filled 5f shell has several states in r²SCAN, and a calculation can end in one that is up to 0.1 eV per atom above the lowest, with another gap and another ranking of the magnetic orders.", "r²SCAN puts the filled 5f levels of protactinium too high and the empty ones too low, so the real gap may be much wider than r²SCAN's, as it was by 1.5 to 2 eV in our tests of three dioxides.", "With spin–orbit coupling a gap in r²SCAN is usually too narrow, so it needn't be nearer the real one than the gap without.", "r²SCAN can choose the wrong magnetic order, or give one to a crystal that really has none."], "caution": "Some of these results are doubtful; see the notes after them.", "values": {"refractive_index_at_long_wavelengths": 1.56, "electronic_permittivity": 2.42, "refractive_index_at_589_nm": 1.57, "refractive_index_at_589_nm_by_polarisation": {"across c": 1.58, "along c": 1.56}, "birefringence_at_long_wavelengths": 0.019, "birefringence_at_589_nm": 0.018, "abbe_number": 60, "onset_of_direct_absorption_at_1_per_μm_eV": 4.29, "onset_above_band_gap_eV": 1.22, "onset_of_direct_absorption_at_10_per_μm_eV": 5.03, "direct_absorption_at_589_nm_per_μm": 0, "efficiency_of_an_ideal_solar_cell_0.5_μm_thick_by_direct_absorption_percent": 0.4}, "structure": {"cell": {"a": 6.778, "c": 5.035}, "sites": [["Fr", "2d", "1/3", "2/3", 0.2981], ["Pa", "1a", 0, 0, 0], ["F", "6i", 0.1584, 0.8416, 0.7669]], "relaxed_in": "r²SCAN", "starting_structure": "a guess, made by putting other elements into another crystal's structure, with its cell estimated from like compounds, by learned potentials and a fit to DFT's volumes"}, "ground_state": {"method": "r²SCAN", "program": "dft", "energy_above_hull_meV_per_atom": 0, "magnetic_order": "ferromagnetic", "kind_of_order_is_decided_in_this_method": false}, "notes_on_the_results": {"notes": ["Every transition is moved up by 1.32 eV, which makes the least direct gap 3.09 eV, as in HSE06. That is also its band gap, to within 0.02 eV.", "The transition across r²SCAN's least direct gap, at Γ, is forbidden or nearly so: its Kane energy 2|p|²/m is under 0.01 eV. No transition at that point up to 3.0 eV higher has a mean Kane energy of 1 eV.", "Direct absorption that is under 1 per μm, but can still matter in a thick piece, begins at the least direct gap of 3.09 eV.", "Some polarisation reaches 1 per μm at 3.44 eV, but from 3.50 to 4.15 eV none does, and only at 4.71 eV do they all. By axis, it is first reached at 4.71 eV across c and 3.44 eV along c. In between, the strongest absorption falls back to 0.16 per μm, at 3.56 eV.", "Up to 10 eV, the mean ε₂, smoothed by 0.1 eV, has peaks of 0.57 at 5.1 eV and 1.8 at 9.2 eV.", "Sunlight (AM1.5G) offers 1.5 mA/cm² above the band gap of 3.07 eV, of which a film 500 nm thick on a mirror, with no reflection at its front, absorbs 0.1. With only the radiative loss of a perfect absorber with that gap, a film's efficiency would be 0.4%.", "A weaker band lies below the main absorption, and the onset at 1 per μm may be either's.", "The remaining notes are on the crystal's structure and ground state.", "The ground state's moments on protactinium are the spins alone, without the orbital moments that spin–orbit coupling brings. The real moments on protactinium, and their order, may be quite different, or they may vanish.", "The magnetic order is undecided, since the lowest states are too close to rank with confidence.", "The gap depends on the order: in r²SCAN and on the same k-points, another state, with opposed spins and no net moment, has a gap that is 0.06 eV wider."]}, "run_times": {"this_property": ["HSE06 single point with band energies, 2 runs (9 atoms, 36 k-points, bands at 2 k-points, spin-polarised): 95 s to 2.9 min each on 16 vCPUs.", "PBEsol+U single point, 2 runs (9 atoms, 18 k-points, spin-polarised): 13 s each on 4 vCPUs (Intel Xeon).", "PBEsol+U search for the lowest filling of the orbitals (9 atoms, 18 k-points, spin-polarised, light settings): 10 s on 4 vCPUs (Intel Xeon).", "r²SCAN single point with independent-particle optics, 2 runs (9 atoms, 288 k-points, spin-polarised): 1.7 min (1 k-point for the optics, 28 empty bands) and 29 min (50 empty bands, k·p interpolation between the k-points) on 4 vCPUs (Intel Xeon).", "Together these used 3.3 vCPU-hours."]}}